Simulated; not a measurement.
{"material": "amorphous Nb₀.₉Ti₀.₁O₂.₄₅ on SiGe", "family": "amorphous insulators on silicon, germanium and other cubic channels", "design": {"channel": "SiGe", "host": "Nb", "guest": "Ti", "share": 0.1, "nitrogen": 0}, "what": "one cell of amorphous Nb₀.₉Ti₀.₁O₂.₄₅", "formula": "Nb26Ti3O71", "method": "Quenched from the melt with the learned potential PET-MAD, which also gave the vibrations, and relaxed with its cell in r²SCAN (our DFT code). The gap with vibrations is from one snapshot, so its difference from the gap at rest is noisy. A gap is at Γ. It passes over one filled level for every 20 anions, and up to as many empty ones that are spread over fewer than ten atoms. Our DFT code is version 0.2.0, and VASP is version 6.6.1, in our patched build r10. PET-MAD gives forces in two ways, as the gradient of its energy and by a quicker direct prediction, which needn't agree with it. This cell was quenched with the gradient, and the glasses in the method's own check against measurements with the direct forces. The optical permittivity is from r²SCAN in VASP.", "check_against_measurements": {"summary": "This method failed its check, against internal photoemission from one group on 12 channels and photoemission from seven groups on silicon. Between channels, a change in the insulator's conduction edge over the channel's valence edge was 0.68 eV off (root mean square), where 0.5 was allowed and predicting no change gives 0.70. A change of insulator was 0.69 eV off for electrons, against 0.64, and 0.87 for holes, against 0.92. Without silica, both were about twice as far off as predicting no change. Against internal photoemission, the conduction edges of insulators other than silica lay 0.5 eV too low on silicon, on average, and 0.5 eV too high on germanium. Barriers for holes were 0.7 eV too high on average, and Al₂O₃'s and HfO₂'s on silicon 0.9 to 2.3 eV too high. Nine of the alloy channels weren't compared, SiGe among them. The channel's gap, which the barrier for electrons subtracts, is unchecked, as are the density, the permittivity and the bonds.", "properties": {}}, "caveats": ["By our own rule, a cell is partly crystallised if its cations' strongest Bragg peak is over half a perfect crystal's. Glassy ones have 0.15 to 0.4 of it, and some lie between.", "The hybrid's gaps of these glasses can miss those of real films by about 2 eV either way. Silica's is 9.9 eV against a measured 8.9 (Afanas'ev and Stesmans, 2000)."], "quench_ps": 14.1, "partly_crystallised": false, "density_g_cm3": 3.524, "optical_permittivity_zz": 4.001, "gap_ev": {"r2scan": 3.468, "hse06": 4.484, "dielectric_dependent_pbe0": 5.246, "dielectric_dependent_pbe0_with_vibrations": 5.037}, "cations": {"Nb": {"anions_around": 5.192, "median_bond_angstrom": 1.919}, "Ti": {"anions_around": 5.0, "median_bond_angstrom": 1.871}}, "largest_force_left_ev_angstrom": 0.049, "structure_from_learned_potential": {"lattice_angstrom": [[12.079, 0.0, 0.0], [0.0, 12.079, 0.0], [0.0, 0.0, 12.079]], "sites_fractional": [["Nb", 0.6357, 0.3878, 0.799], ["O", 0.1349, 0.9378, 0.1528], ["O", 0.8298, 0.8548, 0.6507], ["O", 0.7869, 0.3121, 0.0788], ["Nb", 0.2531, 0.6259, 0.0443], ["Nb", 0.9874, 0.1667, 0.2336], ["Ti", 0.6391, 0.8034, 0.899], ["Nb", 0.3205, 0.9165, 0.2581], ["O", 0.009, 0.652, 0.8316], ["O", 0.5437, 0.4035, 0.6439], ["O", 0.8973, 0.6415, 0.6448], ["Nb", 0.0568, 0.8089, 0.1539], ["O", 0.6911, 0.2809, 0.8782], ["O", 0.0754, 0.071, 0.9682], ["O", 0.9073, 0.0638, 0.1537], ["Ti", 0.5396, 0.6146, 0.3217], ["Nb", 0.1831, 0.5182, 0.585], ["O", 0.4039, 0.5502, 0.0412], ["Nb", 0.6585, 0.4528, 0.5283], ["O", 0.3313, 0.0241, 0.1549], ["O", 0.787, 0.7383, 0.8487], ["O", 0.5759, 0.4948, 0.4052], ["O", 0.2624, 0.9573, 0.9549], ["O", 0.7465, 0.4291, 0.6842], ["O", 0.6021, 0.7832, 0.7431], ["Nb", 0.1209, 0.0276, 0.4738], ["O", 0.2839, 0.1824, 0.9864], ["O", 0.5936, 0.5958, 0.1835], ["Nb", 0.4037, 0.193, 0.8963], ["Nb", 0.9045, 0.4105, 0.1082], ["Nb", 0.8952, 0.4929, 0.6246], ["O", 0.0434, 0.1206, 0.3698], ["O", 0.4762, 0.3261, 0.8186], ["O", 0.1989, 0.1308, 0.553], ["Nb", 0.6447, 0.2432, 0.0912], ["Nb", 0.5905, 0.7554, 0.5943], ["O", 0.5121, 0.8905, 0.915], ["Nb", 0.7017, 0.1841, 0.3852], ["O", 0.7613, 0.099, 0.5187], ["O", 0.3635, 0.9655, 0.5866], ["Nb", 0.2389, 0.6583, 0.3215], ["O", 0.0352, 0.4674, 0.5568], ["O", 0.9835, 0.324, 0.2127], ["O", 0.972, 0.9868, 0.5226], ["O", 0.9911, 0.4427, 0.9803], ["O", 0.1941, 0.0374, 0.7457], ["Nb", 0.6222, 0.8961, 0.3531], ["O", 0.221, 0.9813, 0.3641], ["O", 0.3021, 0.2478, 0.7564], ["O", 0.9087, 0.8475, 0.1296], ["O", 0.9503, 0.4376, 0.7611], ["O", 0.4106, 0.0672, 0.8029], ["Nb", 0.2856, 0.8067, 0.584], ["O", 0.1592, 0.8936, 0.5618], ["O", 0.7964, 0.9036, 0.3857], ["Nb", 0.4004, 0.327, 0.6622], ["Nb", 0.3608, 0.8674, 0.8867], ["O", 0.2127, 0.6666, 0.6164], ["O", 0.7053, 0.0946, 0.0885], ["O", 0.3127, 0.8266, 0.7444], ["O", 0.8363, 0.1957, 0.323], ["O", 0.3348, 0.7364, 0.9604], ["O", 0.9624, 0.1096, 0.7596], ["O", 0.5983, 0.7371, 0.3904], ["O", 0.1931, 0.5289, 0.9465], ["O", 0.192, 0.5555, 0.4252], ["Nb", 0.5542, 0.5444, 0.0416], ["O", 0.3101, 0.4238, 0.5785], ["Nb", 0.7829, 0.9572, 0.1084], ["Nb", 0.0568, 0.5122, 0.8541], ["O", 0.7388, 0.9024, 0.975], ["Nb", 0.317, 0.0853, 0.6626], ["O", 0.2208, 0.5712, 0.1847], ["Nb", 0.8995, 0.7641, 0.7596], ["O", 0.8089, 0.4696, 0.4903], ["O", 0.6214, 0.5067, 0.8905], ["O", 0.0914, 0.7352, 0.2853], ["Ti", 0.1984, 0.0683, 0.0633], ["O", 0.6819, 0.8898, 0.2063], ["O", 0.6158, 0.0525, 0.3641], ["O", 0.2815, 0.7751, 0.4231], ["O", 0.9939, 0.8754, 0.8168], ["O", 0.1163, 0.7192, 0.0438], ["O", 0.6437, 0.8914, 0.5255], ["O", 0.1618, 0.4813, 0.7375], ["O", 0.293, 0.7788, 0.1947], ["O", 0.5781, 0.393, 0.0727], ["O", 0.8574, 0.5326, 0.1644], ["Nb", 0.82, 0.9579, 0.5244], ["O", 0.126, 0.1581, 0.1623], ["O", 0.5161, 0.1879, 0.0004], ["Nb", 0.0556, 0.0232, 0.8228], ["O", 0.599, 0.6929, 0.9825], ["O", 0.4213, 0.1989, 0.5865], ["O", 0.4663, 0.9019, 0.3141], ["O", 0.6568, 0.3005, 0.477], ["O", 0.4414, 0.7458, 0.5724], ["O", 0.3939, 0.615, 0.318], ["O", 0.6265, 0.2401, 0.2424], ["O", 0.6464, 0.6114, 0.5821]]}, "structure_after_r2scan": {"lattice_angstrom": [[11.973, -0.133, 0.02], [-0.133, 12.04, 0.088], [0.02, 0.088, 12.082]], "sites_fractional": [["Nb", 0.6362, 0.3881, 0.8059], ["O", 0.1347, 0.9291, 0.1522], ["O", 0.8182, 0.8449, 0.6401], ["O", 0.7875, 0.3345, 0.0929], ["Nb", 0.254, 0.6326, 0.051], ["Nb", 0.9902, 0.1707, 0.2375], ["Ti", 0.6408, 0.8064, 0.8984], ["Nb", 0.3124, 0.9097, 0.251], ["O", 0.0164, 0.6625, 0.8251], ["O", 0.5449, 0.4046, 0.6487], ["O", 0.903, 0.637, 0.6426], ["Nb", 0.0486, 0.8014, 0.1566], ["O", 0.6911, 0.2894, 0.8994], ["O", 0.0687, 0.0653, 0.9677], ["O", 0.9067, 0.0634, 0.1631], ["Ti", 0.5385, 0.6134, 0.3215], ["Nb", 0.1838, 0.5108, 0.5918], ["O", 0.4025, 0.5576, 0.0543], ["Nb", 0.6587, 0.4544, 0.5309], ["O", 0.3314, 0.0174, 0.1478], ["O", 0.788, 0.7366, 0.8459], ["O", 0.5736, 0.4958, 0.4093], ["O", 0.2581, 0.9579, 0.9489], ["O", 0.7483, 0.4235, 0.6887], ["O", 0.6006, 0.7843, 0.744], ["Nb", 0.122, 0.0239, 0.4716], ["O", 0.2805, 0.1802, 0.9847], ["O", 0.6002, 0.5925, 0.1863], ["Nb", 0.4038, 0.1833, 0.8972], ["Nb", 0.9122, 0.4263, 0.1261], ["Nb", 0.8972, 0.4872, 0.6309], ["O", 0.0442, 0.1245, 0.3738], ["O", 0.4793, 0.316, 0.8188], ["O", 0.2078, 0.1262, 0.5467], ["Nb", 0.6511, 0.2468, 0.0843], ["Nb", 0.5934, 0.7559, 0.5954], ["O", 0.5139, 0.891, 0.9158], ["Nb", 0.6997, 0.1895, 0.3804], ["O", 0.7622, 0.098, 0.5123], ["O", 0.3706, 0.9613, 0.5785], ["Nb", 0.2339, 0.649, 0.3222], ["O", 0.0365, 0.4528, 0.5661], ["O", 0.9988, 0.3277, 0.2131], ["O", 0.9718, 0.9789, 0.5194], ["O", 0.9875, 0.4708, 0.9938], ["O", 0.1964, 0.0332, 0.7404], ["Nb", 0.6152, 0.8997, 0.348], ["O", 0.2148, 0.9758, 0.3579], ["O", 0.3031, 0.2392, 0.7557], ["O", 0.9013, 0.8465, 0.1298], ["O", 0.9487, 0.4452, 0.7742], ["O", 0.4115, 0.0574, 0.8016], ["Nb", 0.2866, 0.8022, 0.5789], ["O", 0.1609, 0.8902, 0.5615], ["O", 0.7923, 0.9078, 0.3767], ["Nb", 0.4021, 0.3225, 0.664], ["Nb", 0.3611, 0.8733, 0.8808], ["O", 0.2134, 0.6624, 0.6162], ["O", 0.7164, 0.1049, 0.0762], ["O", 0.3155, 0.8267, 0.7406], ["O", 0.8376, 0.2073, 0.323], ["O", 0.332, 0.7429, 0.9596], ["O", 0.9725, 0.1214, 0.7535], ["O", 0.5975, 0.7381, 0.3857], ["O", 0.1992, 0.538, 0.9474], ["O", 0.1872, 0.5496, 0.4299], ["Nb", 0.5531, 0.5454, 0.0457], ["O", 0.3107, 0.4188, 0.5814], ["Nb", 0.7849, 0.9607, 0.1052], ["Nb", 0.0581, 0.5239, 0.8611], ["O", 0.743, 0.9087, 0.9692], ["Nb", 0.3236, 0.0781, 0.6565], ["O", 0.2106, 0.5652, 0.1879], ["Nb", 0.8975, 0.7642, 0.7511], ["O", 0.8101, 0.4703, 0.4945], ["O", 0.6128, 0.5098, 0.887], ["O", 0.087, 0.7289, 0.2876], ["Ti", 0.1933, 0.0632, 0.0609], ["O", 0.674, 0.9001, 0.1988], ["O", 0.6107, 0.0544, 0.3635], ["O", 0.28, 0.7723, 0.4197], ["O", 0.9851, 0.8847, 0.8022], ["O", 0.1072, 0.714, 0.0476], ["O", 0.6387, 0.8932, 0.5194], ["O", 0.163, 0.4814, 0.744], ["O", 0.2905, 0.7692, 0.1874], ["O", 0.5709, 0.3939, 0.0696], ["O", 0.8762, 0.5436, 0.1961], ["Nb", 0.8163, 0.9563, 0.5166], ["O", 0.1271, 0.1522, 0.1627], ["O", 0.5151, 0.1827, 0.0005], ["Nb", 0.0573, 0.0276, 0.8177], ["O", 0.6032, 0.6942, 0.9847], ["O", 0.4287, 0.1965, 0.5874], ["O", 0.4593, 0.8992, 0.3078], ["O", 0.6557, 0.3021, 0.4749], ["O", 0.4438, 0.7405, 0.5727], ["O", 0.3908, 0.6104, 0.3165], ["O", 0.6283, 0.2378, 0.2371], ["O", 0.6505, 0.6125, 0.5831]]}, "run_times": ["r²SCAN and HSE06 on the channel's crystal in our DFT code (8 atoms): 40 s on 16 vCPUs (AMD EPYC).", "melt and quench of the insulator on the channel with PET-MAD, 10 runs (218 atoms): 491 to 1,138 s each on 16 vCPUs (AMD EPYC, Intel Xeon).", "r²SCAN relaxation of the stack in our DFT code, 10 runs (218 atoms): 275 to 552 s each on 16 vCPUs (AMD EPYC, Intel Xeon).", "melt, quench and vibrations of the glass with PET-MAD, on its energy's gradient, 6 runs (100 atoms): 3,524 to 3,792 s each on 4 vCPUs (AMD EPYC).", "r²SCAN relaxation of the glass in our DFT code, 6 runs (100 atoms): 214 to 524 s each on 16 vCPUs (AMD EPYC, Intel Xeon).", "levels of the glass in our DFT code, once with HSE06 and twice with dielectric-dependent PBE0, 6 runs (100 atoms): 259 to 1,019 s each on 16 vCPUs (AMD EPYC, Intel Xeon)."]}